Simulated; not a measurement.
{"formula": "ZrAuGa", "space_group": "F-43m", "property": "effective masses", "method": {"name": "r²SCAN without spin–orbit coupling or phonons, as the bare bands' conductivity masses, averaged over each edge's carriers at 300 K", "program": "The DFT code and BoltzTraP2 26.3.1", "known_error": "In our tests against HSE06 with spin–orbit coupling, r²SCAN's mean masses were 8% off for the electrons of 12 semiconductors and 13% off for the holes of nine, which were mostly too light."}, "notes": ["The distance to the next band is the least at one k-point, among the states within 0.1 eV of the edge.", "Spin–orbit coupling on its heavy atoms can change the masses markedly.", "Spin–orbit coupling splits a degenerate valence top, and in our tests on nine cubic crystals made the holes' density-of-states mass 1.8 times lighter.", "The remaining notes are on the crystal's structure and ground state.", "In an intermetallic compound, boride, carbide or silicide of a transition metal, the gap in r²SCAN can be too wide as well as too narrow.", "With spin–orbit coupling a gap in r²SCAN is usually too narrow, so it needn't be nearer the real one than the gap without."], "structure": {"cell": {"a": 6.265}, "sites": [["Zr", "4a", 0, 0, 0], ["Au", "4c", 0.25, 0.25, 0.25], ["Ga", "4b", 0.5, 0.5, 0.5]], "relaxed_in": "r²SCAN", "starting_structure": "a calculated one from the Alexandria database"}, "values": {"electron_mass_mₑ": 0.48, "electron_density_of_states_mass_mₑ": 1.3, "effective_density_of_conduction_states_at_300_K_per_cm3": 3.6e+19, "conduction_bottom_at": "X", "distance_to_the_next_conduction_band_eV": 0.97, "hole_mass_mₑ": 1.2, "hole_density_of_states_mass_mₑ": 5.2, "effective_density_of_valence_states_at_300_K_per_cm3": 3e+20, "valence_top_at": "Γ", "distance_to_the_next_valence_band_eV": 0.0}, "ground_state": {"method": "r²SCAN", "program": "dft", "energy_above_hull_meV_per_atom": 31, "magnetic_order": "none"}, "notes_on_the_results": {"notes": ["Three bands meet at the valence top, to within 5 meV.", "The remaining notes are on the crystal's structure and ground state.", "The crystal lies 31 meV per atom above another structure of this formula, one from the Materials Project in space group P-6m2."]}, "run_times": {"this_property": ["r²SCAN single point with band energies, 7 runs (3 atoms, 7×7×7 k-mesh): from 5 s (bands at 1 k-point) to 16 s (bands at 320 k-points) on 4 vCPUs (Intel Xeon), summing to 74 s.", "BoltzTraP2, band interpolation and Boltzmann transport (3 atoms, 4 bands, 642 irreducible k-points): 42 s on 4 vCPUs (AMD EPYC).", "Together these used 7.7 vCPU-minutes."]}}